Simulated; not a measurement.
{"formula": "TlNF", "space_group": "P2_1/c", "property": "spin–orbit splittings at the band edges", "method": {"name": "r²SCAN with spin–orbit coupling", "program": "dft", "known_error": "In our tests on 11 semiconductors with no atom heavier than tellurium, r²SCAN's split-off energies were typically 5% under the measured ones (in Carrier and Wei, arXiv:cond-mat/0403409), while its gaps are usually too narrow, and its spin splittings have had only one test against measurement (Sakano et al., arXiv:1205.3005)."}, "notes": ["The bands, and so the gap, were made self-consistent with spin–orbit coupling, with no atom moved.", "The crystal has an inversion, which with time reversal keeps every level twofold, so no band's spins are split.", "Coordinates of k are in the reciprocal axes of the conventional cell.", "The remaining notes are on the crystal's structure and ground state.", "Without spin–orbit coupling, the gap in r²SCAN+rVV10 of a halide of Tl or Pb is typically about 10% too narrow."], "structure": {"cell": {"a": 9.844, "b": 3.642, "c": 7.285, "beta": 100.04}, "sites": [["Tl", "4e", 0.1645, 0.2504, 0.164], ["N", "4e", 0.4791, 0.5878, 0.9408], ["F", "4e", 0.0849, 0.7501, 0.3947]], "relaxed_in": "r²SCAN+rVV10", "starting_structure": "a calculated one from the Alexandria database"}, "values": {"r²SCAN_gap_without_the_coupling_eV": 3.63, "r²SCAN_gap_with_the_coupling_eV": 3.57, "valence_top_at": "near k = (0.25, 0.4, −0.5)", "conduction_bottom_at": "Γ", "valence_spin_splitting_meV": 0, "valence_spin_splitting_coefficient_α_eV_Å": 0, "conduction_spin_splitting_meV": 0, "conduction_spin_splitting_coefficient_α_eV_Å": 0}, "ground_state": {"method": "r²SCAN+rVV10", "program": "dft", "energy_above_hull_meV_per_atom": 25, "magnetic_order": "none"}, "notes_on_the_results": {"notes": ["Without the coupling, neither edge is a threefold level that lies clear of the other bands, so no split-off energy is given."]}, "run_times": {"this_property": ["r²SCAN single point, 2 runs (12 atoms): 10 s (40 k-points) and 25 s (140 k-points) on 4 vCPUs (Intel Xeon).", "r²SCAN single point with band energies (12 atoms, 40 k-points, bands at 101 k-points): 7 s on 16 vCPUs (AMD EPYC).", "r²SCAN single point with band energies, 2 runs (12 atoms, 40 k-points): 12 s (bands at 15 k-points) and 24 s (bands at 54 k-points) on 4 vCPUs (Intel Xeon).", "r²SCAN+SOC single point with band energies (12 atoms, 40 k-points, with a search for the band edges over many further k-points): 10 s on 16 vCPUs (AMD EPYC).", "Together these used 9.3 vCPU-minutes."]}}